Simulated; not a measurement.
{"formula": "PrNiGe3", "space_group": "Cmmm", "property": "plasma frequency and Fermi velocity", "method": {"name": "r²SCAN", "program": "Our DFT code and BoltzTraP2 26.3.1", "known_error": "In our tests on 28 metals, its plasma frequencies missed the measured ones by 13% in the median and were mostly too high, most of all in the magnets Fe and FeSn, at 1.7 and 2.6 times the measured."}, "notes": ["BoltzTraP2 interpolated the bands from 1347 irreducible k-points. The sums over the Fermi surface are at 300 K, without spin–orbit coupling. The plasma frequency is Drude's, unscreened. All electrons are taken to have one mean free path λ, which isn't calculated. Correlations that make electrons heavier are left out.", "The remaining notes are on the crystal's structure and ground state.", "Pr is calculated as trivalent, with its 4f electrons held in the core, so their moment and levels are left out. Its PAW file is pslibrary's, regenerated with an added f projector that was set by agreement with VASP."], "caution": "The crystal's structure or ground state is in some doubt; see the notes after the results.", "structure": {"cell": {"a": 4.147, "b": 21.775, "c": 4.191}, "sites": [["Pr", "4i", 0, 0.1682, 0], ["Ni", "4j", 0, 0.3923, 0.5], ["Ge", "4i", 0, 0.4435, 0], ["Ge", "4j", 0, 0.0566, 0.5], ["Ge", "4j", 0, 0.2843, 0.5]], "relaxed_in": "r²SCAN", "starting_structure": "a calculated one from the Materials Project"}, "values": {"plasma_frequency_eV": 3.89, "rms_fermi_velocity_1e5_m_per_s": 6.52, "resistivity_times_mean_free_path_1e-16_ohm_m2": 22.5, "lowest_plasma_frequency_eV": 2.43, "highest_plasma_frequency_eV": 4.54, "resistivity_times_mean_free_path_along_best_axis_1e-16_ohm_m2": 16.7, "resistivity_times_mean_free_path_along_worst_axis_1e-16_ohm_m2": 54.7}, "ground_state": {"method": "r²SCAN", "program": "our DFT code", "energy_above_hull_meV_per_atom": 7, "magnetic_order_without_4f_moments": "none"}, "notes_on_the_results": {"notes": ["The plasma frequency is 4.54 eV along a, 4.33 along c and 2.43 along b, with a root mean square of 3.89. On their own k-mesh, these sums have 0.26 states per eV and atom at the Fermi level.", "The resistivity times λ is 16.7 × 10⁻¹⁶ Ω m² along a, 18.2 along c and 54.7 along b, with a harmonic mean of 22.5.", "The remaining notes are on the crystal's structure and ground state.", "Learned potentials relaxed some other structures of this formula and put them higher, and DFT didn't calculate them, so one may still be lower."]}, "run_times": {"this_property": ["Our DFT code, r²SCAN single point with band energies, 7 runs (10 atoms, 240 k-points): from 10 s (bands at 85 k-points) to 61 s (bands at 1,347 k-points) on 16 vCPUs, summing to 2.6 min.", "BoltzTraP2, band interpolation and Boltzmann transport, 4 runs (10 atoms): from 4 s (4 bands, 85 irreducible k-points) to 12 s (5 bands, 1,347 irreducible k-points) on 4 vCPUs (Intel Xeon), summing to 25 s.", "Together these used 44 vCPU-minutes."]}}